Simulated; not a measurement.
{"formula": "BiCuO2", "space_group": "P2_1/m", "property": "band gap under pressure", "method": {"name": "r²SCAN+rVV10, from cells of slightly less and more volume with the shape and atoms relaxed, at 0 K", "program": "dft", "known_error": "In our tests of r²SCAN on nine mostly stiff crystals without moments, the gap's dE/d ln V was on average 1.0 eV from the measured one and its dE/dP 7 meV per GPa, though a soft crystal's error per GPa can be many times that."}, "notes": ["Its molecules, chains or layers are only weakly bound to one another, so the modulus, and any slope per GPa, is rough.", "The slopes leave out spin–orbit coupling, which can change them.", "The remaining notes are on the crystal's structure and ground state.", "r²SCAN binds monovalent Cu in oxides too weakly against divalent Cu and the metal, by about 0.1 eV for each Cu atom in our test against measurement. So it makes Cu₂O unstable against CuO and Cu, though the real one is stable.", "r²SCAN+rVV10 puts Cu's and Ag's filled d levels too high, so such a compound's gap is typically 0.8 to 1.5 eV too narrow, and can close."], "caution": "Some of these results are doubtful; see the notes after them.", "structure": {"cell": {"a": 6.019, "b": 3.559, "c": 6.624, "beta": 117.71}, "sites": [["Bi", "2e", 0.0864, 0.25, 0.2723], ["Cu", "2e", 0.4667, 0.25, 0.8393], ["O", "2e", 0.1248, 0.25, 0.6964], ["O", "2e", 0.7994, 0.25, 0.9205]], "relaxed_in": "r²SCAN+rVV10", "starting_structure": "a calculated one from the Materials Project"}, "values": {"gap_slope_with_pressure_meV_per_GPa": null, "gap_slope_with_log_volume_eV": null, "least_direct_gap_slope_with_log_volume_eV": null, "hydrostatic_bulk_modulus_GPa": 52.9}, "ground_state": {"method": "r²SCAN+rVV10", "program": "dft", "energy_above_hull_meV_per_atom": 63, "band_gap_eV": 0.98, "band_gap_with_spin_orbit_eV": 0.91, "magnetic_order": "none"}, "notes_on_the_results": {"notes": ["With 2% less and more volume (steps of 0.02 in ln V), and the shape and atoms relaxed, the pressure changes by +1.13 and −0.99 GPa, which is a bulk modulus of 52.9 GPa. Each 1% of volume changes a by 0.22%, b by 0.16% and c by 0.41%, and the angles too.", "The r²SCAN+rVV10 gap changes by −1 meV when squeezed and by +12 meV when stretched. Those make no single slope. The squeezed side alone gives a dE/d ln V of 0.07 eV and the stretched side 0.60, and neither counts as a result.", "The least direct gap changes by +20 meV when squeezed and by −9 meV when stretched. Those make no single slope. The squeezed side alone gives a dE/d ln V of −1.01 eV and the stretched side −0.47, and neither counts as a result.", "The remaining notes are on the crystal's structure and ground state.", "Learned potentials relaxed some other structures of this formula and put them higher, and DFT didn't calculate them, so one may still be lower."]}, "run_times": {"this_property": ["r²SCAN+rVV10 relaxation in a fixed cell, 7 runs (8 atoms, 288 k-points): from 8 s (1 step) to 18 s (6 steps) on 16 vCPUs (AMD EPYC), summing to 85 s.", "r²SCAN+rVV10 single point with band energies, 3 runs (8 atoms, 80 k-points, bands at 87 k-points): 9 to 12 s each on 4 vCPUs (AMD EPYC), summing to 32 s.", "Together these used 25 vCPU-minutes."]}}